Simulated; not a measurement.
{"formula": "Tl3UNp3S8", "space_group": "R-3m", "property": "band gap", "method": {"name": "HSE06, without phonons or spin–orbit coupling", "program": "dft", "known_error": "We have no test on such magnets, and in our tests on four magnetic dioxides of actinides HSE06 missed the measured gap by 0.3 eV on average."}, "notes": ["The least direct gap is taken within one spin.", "Spin–orbit coupling, which is left out, may narrow this gap.", "In our tests on 202 insulators with thallium, it took 0.15 eV off the gap in the median, and up to 1.0.", "HSE06 with spin–orbit coupling isn't set up here for magnets.", "Coordinates of k are in the reciprocal axes of the conventional cell.", "The remaining notes are on the crystal's structure and ground state.", "A partly filled 5f shell has several states in r²SCAN, and a calculation can end in one that is up to 0.1 eV per atom above the lowest, with another gap and another ranking of the magnetic orders.", "The ground state's moments on uranium and neptunium are the spins alone, without the orbital moments that spin–orbit coupling brings. The real moments on uranium and neptunium, and their order, may be quite different, or they may vanish.", "r²SCAN puts the filled 5f levels of uranium and neptunium too high and the empty ones too low, which can close a gap, and then makes its magnetic order unreliable.", "r²SCAN+rVV10 can give a metal moments that are too large, or that the real one lacks, and can choose the wrong order."], "caution": "Some of these results are doubtful; see the notes after them.", "structure": {"cell": {"a": 8.168, "c": 22.215}, "sites": [["Tl", "9d", 0.5, 0, 0.5], ["U", "3a", 0, 0, 0], ["Np", "9e", 0.5, 0, 0], ["S", "6c", 0, 0, 0.2659], ["S", "18h", 0.1631, 0.8369, 0.066]], "relaxed_in": "r²SCAN+rVV10", "starting_structure": "a calculated one from the Alexandria database"}, "values": {"band_gap_eV": 1.2, "gap_type": "indirect", "valence_top_at": "zone-boundary point k = (0, 0, 1.5)", "conduction_bottom_at": "zone-boundary point k = (0.5, 0, 0.5)", "least_direct_gap_eV": 1.42, "least_direct_gap_at": "zone-boundary point k = (0.5, 0, 0.5)", "band_gap_with_spin_orbit_eV": null}, "ground_state": {"method": "r²SCAN+rVV10", "program": "dft", "energy_above_hull_meV_per_atom": 51, "band_gap_eV": 0.0, "band_gap_with_spin_orbit_eV": 0.0, "magnetic_order": "ferromagnetic", "kind_of_order_is_decided_in_this_method": false}, "notes_on_the_results": {"notes": ["Both edges belong to the majority spin.", "HSE06's state is the lower of two that were found with the d or f orbitals filled differently, by 39 meV per atom.", "The structure was relaxed as a metal's, since r²SCAN+rVV10 leaves it no gap.", "The remaining notes are on the crystal's structure and ground state.", "The magnetic order is undecided, since the runs disagree on how the lowest states rank.", "Spin–orbit coupling takes the ground state's density of states at the Fermi level from 0.22 to 0.27 per eV per atom."]}, "run_times": {"this_property": ["HSE06 single point with band energies (15 atoms, 50 k-points, bands at 6 k-points, spin-polarised): 13 min on 16 vCPUs (Intel Xeon).", "HSE06 single point with band energies (15 atoms, 50 k-points, bands at 6 k-points, spin-polarised): 36 min on 32 vCPUs (Intel Xeon).", "PBEsol+U single point, 4 runs (15 atoms, 9 k-points, spin-polarised): 25 s to 3.0 min each on 4 vCPUs (Intel Xeon), summing to 6.0 min.", "PBEsol+U search for the lowest filling of the orbitals (15 atoms, 9 k-points, spin-polarised, light settings): 3.0 min on 4 vCPUs (Intel Xeon).", "Together these used 23 vCPU-hours."]}}